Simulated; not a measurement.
{"formula": "Ca(OH)2", "space_group": "P-3m1", "property": "the optical frequencies, with the atoms that move in each", "method": {"name": "lattice dynamics at Γ, starting from the crystal as relaxed in PBEsol", "program": "our DFT code", "run_in": "PBEsol", "as_run": ["Our DFT code calculated the vibrations at Γ by perturbation theory in PBEsol, for the relaxed crystal."], "in_general": "The harmonic frequencies at the zone centre of the primitive cell are calculated in the ground state's own method and magnetic order, for a metal or an insulator. They leave out the longitudinal shift, anharmonicity and the rest of the zone, so they can't show that a crystal is stable. Against 15 or more crystals' measurements, r²SCAN's and HSE06's highest frequency was typically 2 or 3% off, more if soft. Our DFT code gives the force constants, or VASP the forces on displaced atoms, from which our own scripts take them. The scripts impose the crystal's symmetry and the acoustic sum rule, and find the modes."}, "notes": ["Our DFT code calculated the vibrations at Γ by perturbation theory in PBEsol, for the relaxed crystal."], "structure": {"cell": {"a": 3.561, "c": 4.766}, "sites": [["Ca", "1a", 0, 0, 0], ["O", "2d", "1/3", "2/3", 0.2389], ["H", "2d", "1/3", "2/3", 0.4434]], "relaxed_in": "PBEsol", "starting_structure": "a measured one from the Crystallography Open Database"}, "values": {"lowest_optical_vibration_at_Γ_in_cm⁻¹": 248, "highest_vibration_at_Γ_without_the_longitudinal_shift_in_cm⁻¹": 3660}, "notes_on_the_results": {"notes": ["Optical vibrations at Γ in cm⁻¹, each with the element that has the largest share of its kinetic energy: 248 (×2, 99% O), 267 (×2, 53% O), 325 (×2, 83% H), 344 (51% O), 366 (94% O), 709 (×2, 99% H), 3630 (94% H), 3660 (94% H). In a polar crystal these are the transverse frequencies.", "Each element's frequency in cm⁻¹, if one of its atoms moved in every primitive cell, all in step, with the other atoms held, as a root mean square over sites and directions: Ca 208, O 570 and H 2091. That leaves out the forces between an atom and its own copies, the nearest 3.6 Å away, so an atom that moved alone could be far faster. The root mean square of all the frequencies at Γ, with the three acoustic ones as zero, is 1374 cm⁻¹."]}, "run_times": {"this_calculation": ["Our DFT code, PBEsol DFPT Γ-point phonons with their ground state (5 atoms, 240 k-points): 5 s on 4 vCPUs (Intel Xeon)."]}}